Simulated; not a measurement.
{"material": "amorphous SiO₂/largely crystalline HfO₂ with an oxide layer of 50% Ba and 50% Sr", "family": "dipole layers between amorphous silica and largely crystalline hafnia", "design": {"dopant": "Ba", "codopant": "Sr", "share": 50}, "added_cations_1e14_per_cm2": {"Ba": 3.63, "Sr": 3.63}, "method": "Learned potentials made this structure. NEP89 quenched the two films, and PET-MAD relaxed them, and then, with every mass set to 25 u, melted the middle of the stack at 5000 K, held it at 3200 K for 4.5 ps, cooled it to 1400 K in 9 ps and then to 100 K, and relaxed it. r²SCAN at 500 eV (PAW, Γ point, dipole correction) then relaxed it for up to 12 steps, towards 0.12 eV/Å. Atoms tagged 0 stayed where the potentials put them, and those tagged 2 moved as one body. The undoped stacks' and crystalline oxides' values were calculated beforehand in the DFT code, with the same PAW files. A threshold shift is the vacuum step of a blank, which is the same stack with a layer of HfO₂, less this stack's.", "check_against_measurements": "This method missed its check: for six elements, differences between mean shifts were 0.32 V off, where 0.25 was allowed and predicting no change gives 0.44. That supports a large change's direction, and not its size. The other quantities are unchecked. No measured shift was compared for Ba. Measured with Sr alone, in other stacks: the most negative of five caps of unknown dose (Kirsch et al., Applied Physics Letters, 2008), whose shifts were 0.25 to 0.6 V in size (Sivasubramani et al., VLSI Symposium 2007).", "limits": "There is no silicon channel, gate metal or fixed charge, and the layer was put at the interface by hand. The potentials have no explicit long-range electrostatics. PET-MAD's energies favour large dipoles more than r²SCAN's do, so it probably exaggerates differences between layers. The slab's free faces can set its gap. The melt's height is fixed by an assumed volume for each oxide, which the added thickness mostly repeats.", "note": "This is one small glass. Its step scatters from glass to glass by 0.6 to 1.2 V, depending on the layer, so only the mean of many is a prediction. A state's shares are as the DFT code divides it among the atoms, and another division would give other shares.", "zero_of_the_shifts": "The blank only adds HfO₂ to HfO₂, which should shift nothing, yet its vacuum step lies 0.26 ± 0.05 V from that of the stack with no layer, for an unknown cause. So the zero of these shifts is unsure by about that much, and those from the blank were mostly more negative than the measured ones.", "threshold_shift_of_all_cells_V": {"mean": -1.174, "standard_error": 0.09, "cells": 127, "mean_from_the_stack_with_no_layer": -0.912}, "r2SCAN": {"vacuum_step_hafnia_less_silica_eV": 0.03, "slab_gap_eV": 3.751, "highest_filled_state_shares": {"O": 0.94, "Si": 0.0, "Hf": 0.03, "Ba": 0.02, "Sr": 0.0}, "lowest_empty_state_shares": {"O": 0.7, "Si": 0.22, "Hf": 0.01, "Ba": 0.04, "Sr": 0.03}, "threshold_shift_V": -1.32, "largest_force_left_eV_per_angstrom": 0.437, "dopants": {"Ba": {"effective_coordination_number": 5.13, "oxygen_bond_angstrom": 2.697, "share_of_its_oxygens_on_Si": 0.58, "share_of_its_oxygens_on_Hf": 0.53}, "Sr": {"effective_coordination_number": 5.01, "oxygen_bond_angstrom": 2.476, "share_of_its_oxygens_on_Si": 0.45, "share_of_its_oxygens_on_Hf": 0.65}}, "Si_O_Si_bridges": 43, "oxygens_on_one_Si": 10, "O_O_bonds": 0}, "structure_from_the_learned_potentials": {"cell_angstrom": [10.5, 10.5, 29.0], "elements": "O O O Si O Si Si Si Si O O O Si O O Si O O Si O Si O O Si O Si O Si O Si O O O O O Si O O Si O Si O O O O O O Si O O O O O O O Si O Si Si Si Si O Si O O O O O Si O O O O Hf O Hf Hf O O O O O O O O O Hf Hf O O O Hf O Hf O O O O Hf O Hf O O O Hf O Hf Hf O O O O Hf Hf Hf O Hf Hf O Hf O O O Hf Hf Hf O O O Hf O Hf O O O O O O O O Hf O O O Ba Sr O O Sr Ba O O O Ba O O Sr O Sr Ba", "tags": "1010011110010111110000110000100011111101010100100001000111101011010101002212212212222111212111222221221121112122122111121111221212211121211112221111111111111111", "positions_angstrom": [[2.792, 5.292, 10.222], [8.64, 5.703, 7.536], [2.092, 9.747, 9.199], [5.654, 4.928, 6.726], [6.681, 10.021, 8.836], [5.321, 0.352, 8.679], [8.528, 3.822, 14.202], [2.991, 5.513, 11.934], [1.555, 4.81, 9.283], [6.353, 4.644, 8.173], [8.553, 8.902, 7.418], [9.543, 2.007, 10.798], [1.719, 0.686, 8.517], [10.494, 8.869, 14.086], [7.04, 6.049, 11.501], [8.999, 9.239, 13.529], [4.392, 9.716, 7.915], [7.883, 9.611, 14.578], [2.967, 1.622, 5.948], [2.766, 3.223, 5.637], [8.082, 9.222, 8.915], [2.188, 3.916, 8.006], [7.853, 7.904, 9.862], [0.595, 2.488, 10.881], [8.873, 7.211, 5.389], [7.969, 4.474, 8.383], [9.904, 9.843, 5.377], [2.728, 4.519, 6.591], [7.309, 4.449, 15.017], [0.227, 0.651, 5.918], [0.451, 7.987, 6.759], [4.494, 1.259, 5.455], [6.697, 3.427, 11.824], [9.068, 10.179, 9.791], [8.238, 4.426, 9.954], [3.367, 8.804, 8.756], [1.492, 1.654, 9.756], [6.031, 8.46, 11.796], [8.563, 2.838, 5.995], [4.208, 6.624, 12.063], [8.208, 5.837, 5.965], [4.642, 0.968, 9.985], [2.876, 1.287, 7.542], [7.305, 0.91, 11.576], [8.455, 3.114, 7.609], [5.592, 3.574, 5.861], [8.862, 4.571, 12.727], [9.53, 8.482, 6.205], [0.432, 0.506, 7.534], [6.58, 5.996, 5.918], [1.726, 0.815, 5.256], [1.675, 6.252, 12.466], [4.114, 5.325, 6.852], [0.811, 6.047, 8.545], [7.326, 1.817, 5.58], [7.377, 7.634, 11.419], [5.497, 1.648, 13.472], [6.865, 1.997, 12.73], [4.424, 8.174, 11.643], [1.43, 6.865, 7.293], [8.837, 0.606, 11.129], [1.761, 5.754, 6.142], [7.791, 4.622, 11.527], [0.533, 3.974, 10.171], [8.563, 4.352, 5.31], [3.603, 4.117, 12.424], [5.712, 1.647, 7.694], [4.074, 8.195, 10.044], [5.797, 2.002, 6.123], [8.57, 8.0, 12.455], [2.737, 7.598, 7.923], [9.898, 2.016, 5.614], [8.21, 2.937, 21.931], [9.683, 9.936, 23.315], [3.855, 1.414, 16.614], [9.685, 2.936, 23.315], [1.846, 8.186, 22.212], [0.828, 0.964, 15.579], [0.479, 4.684, 23.683], [2.959, 6.436, 21.928], [6.95, 2.703, 17.958], [5.68, 6.438, 21.734], [8.538, 1.187, 23.744], [3.287, 4.686, 23.742], [8.208, 6.439, 21.932], [8.115, 2.291, 13.725], [5.738, 2.932, 19.53], [2.738, 7.93, 17.943], [0.478, 8.187, 23.686], [9.707, 2.635, 17.699], [5.679, 9.936, 21.734], [2.949, 0.943, 18.269], [1.703, 4.633, 20.038], [0.154, 6.492, 19.702], [0.432, 2.935, 21.727], [5.727, 1.186, 23.691], [2.961, 2.936, 21.927], [8.538, 8.188, 23.744], [4.433, 2.935, 23.318], [4.436, 1.298, 19.571], [7.096, 1.187, 22.219], [3.286, 1.187, 23.741], [9.993, 7.795, 16.449], [1.543, 9.891, 18.03], [7.098, 4.687, 22.218], [9.541, 8.142, 19.562], [2.732, 4.907, 18.071], [0.209, 9.883, 19.594], [0.43, 9.935, 21.728], [6.695, 4.665, 20.115], [0.43, 6.437, 21.729], [8.539, 4.689, 23.743], [5.648, 10.046, 19.554], [7.094, 8.188, 22.221], [1.848, 4.684, 22.212], [1.626, 1.097, 20.084], [0.663, 2.734, 16.253], [0.444, 9.487, 16.14], [9.593, 1.226, 19.904], [4.43, 9.936, 23.318], [1.602, 8.212, 20.037], [6.773, 10.313, 17.901], [2.117, 4.14, 16.148], [5.696, 6.366, 19.49], [1.847, 1.187, 22.211], [9.684, 6.437, 23.315], [6.614, 6.394, 17.805], [5.728, 4.686, 23.688], [4.494, 4.061, 18.486], [4.431, 6.435, 23.318], [5.682, 2.935, 21.733], [8.28, 1.203, 18.386], [9.689, 4.737, 19.408], [6.95, 1.161, 20.095], [3.286, 8.186, 23.74], [6.493, 8.216, 19.996], [0.478, 1.187, 23.683], [3.423, 6.33, 16.771], [3.772, 6.611, 19.21], [4.11, 9.47, 18.362], [0.304, 2.968, 19.604], [2.958, 9.936, 21.928], [8.207, 9.937, 21.931], [5.726, 8.186, 23.693], [4.738, 3.506, 10.021], [1.079, 8.519, 11.925], [1.749, 2.741, 18.138], [1.233, 6.414, 18.047], [3.388, 1.21, 12.244], [1.107, 6.301, 15.074], [9.54, 10.323, 12.35], [1.294, 2.251, 12.251], [9.56, 10.249, 17.734], [5.352, 10.172, 15.549], [3.461, 9.224, 12.384], [2.221, 8.584, 16.031], [8.05, 8.276, 17.564], [9.878, 3.872, 15.111], [8.197, 4.667, 17.368], [4.745, 3.86, 15.356]]}, "structure_after_r2SCAN": {"cell_angstrom": [10.5, 10.5, 29.0], "elements": "O O O Si O Si Si Si Si O O O Si O O Si O O Si O Si O O Si O Si O Si O Si O O O O O Si O O Si O Si O O O O O O Si O O O O O O O Si O Si Si Si Si O Si O O O O O Si O O O O Hf O Hf Hf O O O O O O O O O Hf Hf O O O Hf O Hf O O O O Hf O Hf O O O Hf O Hf Hf O O O O Hf Hf Hf O Hf Hf O Hf O O O Hf Hf Hf O O O Hf O Hf O O O O O O O O Hf O O O Ba Sr O O Sr Ba O O O Ba O O Sr O Sr Ba", "tags": "1010011110010111110000110000100011111101010100100001000111101011010101002212212212222111212111222221221121112122122111121111221212211121211112221111111111111111", "positions_angstrom": [[2.991, 5.355, 10.047], [8.64, 5.703, 7.536], [2.098, 9.733, 9.136], [5.654, 4.928, 6.726], [6.681, 10.021, 8.836], [5.311, 0.301, 8.603], [8.738, 3.689, 13.966], [3.11, 5.713, 11.719], [1.638, 4.846, 9.278], [6.353, 4.644, 8.173], [8.553, 8.902, 7.418], [9.661, 2.012, 10.775], [1.719, 0.686, 8.517], [10.749, 8.709, 13.678], [7.116, 6.016, 11.51], [9.215, 9.078, 13.303], [4.425, 9.657, 7.778], [8.187, 9.298, 14.476], [2.967, 1.622, 5.948], [2.766, 3.223, 5.637], [8.082, 9.222, 8.915], [2.188, 3.916, 8.006], [7.84, 7.844, 9.746], [0.716, 2.487, 10.921], [8.873, 7.211, 5.389], [7.969, 4.474, 8.383], [9.904, 9.843, 5.377], [2.728, 4.519, 6.591], [7.631, 4.517, 14.74], [0.227, 0.651, 5.918], [0.451, 7.987, 6.759], [4.494, 1.259, 5.455], [6.73, 3.452, 11.796], [9.106, 10.159, 9.753], [8.334, 4.412, 9.917], [3.402, 8.824, 8.698], [1.516, 1.66, 9.74], [6.189, 8.501, 11.738], [8.563, 2.838, 5.995], [4.37, 6.739, 11.994], [8.208, 5.837, 5.965], [4.551, 0.774, 9.893], [2.876, 1.287, 7.542], [7.353, 0.948, 11.411], [8.455, 3.114, 7.609], [5.592, 3.574, 5.861], [9.073, 4.42, 12.508], [9.53, 8.482, 6.205], [0.432, 0.506, 7.534], [6.58, 5.996, 5.918], [1.726, 0.815, 5.256], [1.766, 6.496, 12.051], [4.114, 5.325, 6.852], [0.811, 6.047, 8.545], [7.326, 1.817, 5.58], [7.461, 7.584, 11.314], [5.525, 1.603, 13.316], [6.887, 1.97, 12.604], [4.566, 8.307, 11.613], [1.43, 6.865, 7.293], [8.898, 0.631, 11.058], [1.761, 5.754, 6.142], [7.865, 4.592, 11.459], [0.74, 4.014, 10.305], [8.563, 4.352, 5.31], [3.541, 4.357, 12.439], [5.712, 1.647, 7.694], [4.072, 8.31, 10.05], [5.797, 2.002, 6.123], [8.738, 7.924, 12.22], [2.737, 7.598, 7.923], [9.898, 2.016, 5.614], [8.45, 2.339, 21.399], [9.924, 9.338, 22.783], [3.863, 0.704, 16.008], [9.926, 2.338, 22.784], [2.087, 7.588, 21.68], [1.067, 0.543, 15.028], [0.72, 4.086, 23.151], [3.2, 5.838, 21.396], [7.17, 2.096, 17.445], [5.921, 5.84, 21.202], [8.779, 0.589, 23.212], [3.528, 4.088, 23.21], [8.448, 5.841, 21.4], [8.162, 2.188, 13.587], [5.963, 2.344, 19.005], [2.947, 7.376, 17.446], [0.719, 7.588, 23.154], [9.921, 2.062, 17.26], [5.92, 9.338, 21.202], [3.157, 0.353, 17.776], [1.97, 4.038, 19.5], [0.414, 5.922, 19.179], [0.673, 2.337, 21.196], [5.968, 0.587, 23.159], [3.202, 2.338, 21.395], [8.779, 7.59, 23.212], [4.674, 2.337, 22.786], [4.68, 0.722, 18.999], [7.337, 0.589, 21.687], [3.527, 0.589, 23.209], [10.264, 7.312, 15.885], [1.764, 9.331, 17.56], [7.339, 4.089, 21.686], [9.774, 7.54, 18.993], [2.966, 4.31, 17.575], [0.414, 9.294, 19.102], [0.671, 9.337, 21.197], [6.956, 4.086, 19.544], [0.671, 5.838, 21.197], [8.78, 4.09, 23.211], [5.877, 9.444, 19.034], [7.335, 7.589, 21.689], [2.089, 4.086, 21.68], [1.852, 0.524, 19.553], [0.864, 2.277, 15.824], [0.689, 9.012, 15.708], [9.808, 0.621, 19.424], [4.671, 9.337, 22.787], [1.832, 7.614, 19.502], [7.003, 9.714, 17.4], [2.396, 3.555, 15.616], [5.894, 5.782, 18.979], [2.088, 0.588, 21.68], [9.924, 5.838, 22.783], [6.751, 5.87, 17.264], [5.968, 4.087, 23.156], [4.742, 3.516, 17.971], [4.672, 5.836, 22.786], [5.923, 2.337, 21.202], [8.495, 0.609, 17.894], [9.953, 4.153, 18.964], [7.175, 0.567, 19.57], [3.526, 7.588, 23.208], [6.715, 7.617, 19.465], [0.719, 0.589, 23.151], [3.655, 5.818, 16.246], [3.971, 6.018, 18.681], [4.329, 8.894, 17.855], [0.538, 2.362, 19.115], [3.199, 9.338, 21.396], [8.448, 9.339, 21.399], [5.967, 7.588, 23.161], [4.548, 3.159, 10.24], [1.363, 8.758, 11.595], [1.982, 2.19, 17.637], [1.459, 5.813, 17.497], [3.102, 1.097, 13.543], [1.31, 5.803, 14.562], [9.57, 10.338, 12.28], [1.396, 2.133, 12.289], [9.803, 9.694, 17.235], [5.632, 9.704, 15.074], [3.702, 9.33, 12.478], [2.449, 8.072, 15.554], [8.271, 7.706, 16.936], [10.091, 3.553, 14.843], [8.365, 4.116, 17.088], [5.065, 4.292, 14.767]]}, "run_times": ["melt and quench of 2 cells with the learned potential PET-MAD, 64 runs (160 atoms): 2,020 to 5,320 s each on 4 vCPUs (AMD EPYC, Intel Xeon).", "r²SCAN relaxation, 127 runs (160 atoms): 115 to 1,219 s each on 16 vCPUs (AMD EPYC, Intel Xeon).", "HSE06 single point, 4 runs (160 atoms): 393 to 486 s each on 16 vCPUs (AMD EPYC)."]}